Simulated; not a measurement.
{"formula": "ScZr3Ir4", "space_group": "Pmmm", "property": "plasma frequency and Fermi velocity", "method": {"name": "r²SCAN", "program": "The DFT code and BoltzTraP2 26.3.1", "known_error": "In our tests on 28 metals, its plasma frequencies missed the measured ones by 13% in the median and were mostly too high, most of all in the magnets Fe and FeSn, at 1.7 and 2.6 times the measured."}, "notes": ["BoltzTraP2 interpolated the bands from 252 irreducible k-points. The sums over the Fermi surface are at 300 K, without spin–orbit coupling. The plasma frequency is Drude's, unscreened. All electrons are taken to have one mean free path λ, which isn't calculated. Correlations that make electrons heavier are left out."], "values": {"plasma_frequency_eV": 5.42, "rms_fermi_velocity_1e5_m_per_s": 5.13, "resistivity_times_mean_free_path_1e-16_ohm_m2": 9.36, "lowest_plasma_frequency_eV": 4.3, "highest_plasma_frequency_eV": 6.83, "resistivity_times_mean_free_path_along_best_axis_1e-16_ohm_m2": 5.86, "resistivity_times_mean_free_path_along_worst_axis_1e-16_ohm_m2": 14.9}, "structure": {"cell": {"a": 3.572, "b": 4.424, "c": 8.848}, "sites": [["Sc", "1a", 0, 0, 0], ["Zr", "1c", 0, 0, 0.5], ["Zr", "2r", 0, 0.5, 0.2463], ["Ir", "1f", 0.5, 0.5, 0], ["Ir", "1h", 0.5, 0.5, 0.5], ["Ir", "2s", 0.5, 0, 0.2503]], "relaxed_in": "r²SCAN", "starting_structure": "a calculated one from the Alexandria database"}, "ground_state": {"method": "r²SCAN", "program": "dft", "energy_above_hull_meV_per_atom": 87, "magnetic_order": "none"}, "notes_on_the_results": {"notes": ["The plasma frequency is 6.83 eV along a, 4.80 along b and 4.30 along c, with a root mean square of 5.42. On their own k-mesh, these sums have 0.75 states per eV and atom at the Fermi level.", "The resistivity times λ is 5.86 × 10⁻¹⁶ Ω m² along a, 12.2 along b and 14.9 along c, with a harmonic mean of 9.36."]}, "run_times": {"this_property": ["r²SCAN single point with band energies (8 atoms, 336 k-points, bands at 107 k-points): 20 s on 4 vCPUs (Intel Xeon).", "r²SCAN single point with band energies, 2 runs (8 atoms, 336 k-points): 11 s (bands at 320 k-points) and 15 s (bands at 252 k-points) on 16 vCPUs (AMD EPYC).", "BoltzTraP2, band interpolation and Boltzmann transport, 2 runs (8 atoms, 10 bands): 14 s (107 irreducible k-points) and 19 s (252 irreducible k-points) on 4 vCPUs (Intel Xeon).", "Together these used 10 vCPU-minutes."]}}